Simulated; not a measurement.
{"formula": "Cu4AuAl", "space_group": "C2/m", "property": "plasma frequency and Fermi velocity", "method": {"name": "r²SCAN", "program": "The DFT code and BoltzTraP2 26.3.1", "known_error": "In our tests on 28 metals, its plasma frequencies missed the measured ones by 13% in the median and were mostly too high, most of all in the magnets Fe and FeSn, at 1.7 and 2.6 times the measured."}, "notes": ["BoltzTraP2 interpolated the bands from 1845 irreducible k-points. The sums over the Fermi surface are at 300 K, without spin–orbit coupling. The plasma frequency is Drude's, unscreened. All electrons are taken to have one mean free path λ, which isn't calculated. Correlations that make electrons heavier are left out."], "structure": {"cell": {"a": 4.595, "b": 7.928, "c": 4.555, "beta": 110.13}, "sites": [["Cu", "4g", 0, 0.3336, 0], ["Cu", "4h", 0, 0.1752, 0.5], ["Au", "2a", 0, 0, 0], ["Al", "2d", 0, 0.5, 0.5]], "relaxed_in": "r²SCAN", "starting_structure": "a calculated one from the Alexandria database"}, "values": {"plasma_frequency_eV": 8.09, "rms_fermi_velocity_1e5_m_per_s": 10.6, "resistivity_times_mean_free_path_1e-16_ohm_m2": 8.24, "lowest_plasma_frequency_eV": 7.86, "highest_plasma_frequency_eV": 8.44, "resistivity_times_mean_free_path_along_best_axis_1e-16_ohm_m2": 7.77, "resistivity_times_mean_free_path_along_worst_axis_1e-16_ohm_m2": 8.52}, "ground_state": {"method": "r²SCAN", "program": "dft", "energy_above_hull_meV_per_atom": 24, "magnetic_order": "none"}, "notes_on_the_results": {"notes": ["The plasma frequency is 8.44 eV at 12° from the normal to the ab plane, 7.95 at 12° from a and 7.86 along b, with a root mean square of 8.09. On their own k-mesh, these sums have 0.29 states per eV and atom at the Fermi level.", "The resistivity times λ is 7.77 × 10⁻¹⁶ Ω m² at 6° from c, 8.48 at 6° from the normal to the bc plane and 8.52 along b, with a harmonic mean of 8.24.", "The remaining notes are on the crystal's structure and ground state.", "Another structure of this formula, one from Alexandria in space group C2/m too but with its atoms arranged differently, lies 7 meV per atom below the crystal."]}, "run_times": {"this_property": ["r²SCAN single point with band energies (6 atoms, 576 k-points, bands at 282 k-points): 20 s on 4 vCPUs (AMD EPYC).", "r²SCAN single point with band energies, 5 runs (6 atoms, 576 k-points): from 7 s (bands at 320 k-points) to 14 s (bands at 923 k-points) on 16 vCPUs, summing to 55 s.", "BoltzTraP2, band interpolation and Boltzmann transport, 3 runs (6 atoms, 4 bands): from 10 s (282 irreducible k-points) to 24 s (1,845 irreducible k-points) on 4 vCPUs (AMD EPYC), summing to 48 s.", "Together these used 19 vCPU-minutes."]}}